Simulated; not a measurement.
{"fragment": "Cl", "formula": "Cl", "covered_by": "H*, 6 in the cell, or 6.6 a nm²", "face": "CoAl(110)", "about": "Part of a network of reactions for the thermal atomic layer deposition of CoAl on itself. The slab was cut from the crystal at rev-vdW-DF2's lattice (a = 2.839 Å), and is 6.2 Å thick, with its lowest 50% of atoms held and Al and Co outermost. It's the face that NiAl and RhAl have lowest in rev-vdW-DF2, and its surface energy is 5% above that of CoAl's own lowest, (210), at the middle of the film's range of chemical potentials. In rev-vdW-DF2's tests of this slab with Cl, CO and an adatom, a finer k-mesh than the energies' moved an energy of adsorption by up to 0.02 eV (0.8%), a wider cell (where the site was the same) by 0.006 eV (0.3%), and more held layers by 0.04 eV (1.9%), where the percentages are of those energies' mean size. The clean slab has no moment in rev-vdW-DF2, but r²SCAN+rVV10 has a magnetic state that is 41 meV an atom lower, which isn't used.", "method": "Plane-wave PAW DFT in our DFT code. rev-vdW-DF2 made the structures and vibrations, from starts that learned potentials proposed, and r²SCAN+rVV10, optB88-vdW and RPBE are single points on those structures. optB88-vdW is close kin to rev-vdW-DF2, so their agreement shows little. RPBE has no dispersion, so it binds large fragments too weakly, to the slab and to each other. A star marks what is adsorbed. Energies are electronic, with no zero-point energy unless they say so. PET-MAD ran with D3 dispersion. The slab is Al32Co32, with its lowest 32 atoms held, in a cell of 0.91 nm² by 20 Å, with a dipole correction. Its k-mesh is 2×2 shifted for structures and 3×3 shifted for energies, which are extrapolated from a Gaussian smearing of 0.2 eV. Each energy had a search for lower electronic states. rev-vdW-DF2's also tested for a magnet, and the other methods have spin only where it found one. In a bond or a structure the slab's atoms are marked (s) and the layer's (l), and z is from the slab's highest atom under the layer alone. Atoms count as bonded within 1.22 times the sum of their covalent radii plus 0.1 Å, and hollows of different stacking aren't told apart. Wavenumbers are with the slab held still, so by the reduced mass the stretch of a bond to one of its atoms is too low, by up to about half where that atom is much the lighter. The layer is held still too, so the stretch of a heavy atom's bond to one of its light atoms can be several times too low. The layer's copies are spectators, and whatever the equation names is added to them. Every structure has that same count, which stay whole on the slab but are arranged anew, and its energy is taken against the layer alone, as its own search arranged it, which needn't be the lowest way. What is added can squeeze the spectators into the rest of a small cell, which can cost more than on a wide face at this coverage. Only a metal atom that is added, bare or in a complex, may bond to spectators, and not if one of its ligands is their like. Any other bond to one counts as another species, and so as another step. Whether such a layer would form, or last at a process's temperature, isn't tested here.", "the_layer_alone_in_rev-vdW-DF2": {"copies_by_their_bonds": {"H to 2 Co": 6}}, "known_errors": ["Against 9 binding energies of H, O and small molecules on Ru, Rh and Ir, derived from measurements, the mean absolute error was 0.33 eV (29% of the mean size) in rev-vdW-DF2, 0.49 (43%) in r²SCAN+rVV10, 0.33 (29%) in optB88-vdW and 0.29 (25%) in RPBE. In rev-vdW-DF2, all of them were too strong. RPBE's error is mostly that of NH₃ and two alkanes, which it binds too weakly or not at all. In rev-vdW-DF2, 7 differences between them of over 0.2 eV (0.61 on average) were 25% off, and 100% had the right sign. So rev-vdW-DF2 missed our pass mark (0.2 eV and 25%, with differences under 50% off and 85% right in sign). Trends between faces are barely tested. No measured case had a halogen, a precursor or a large ligand, or was on Mo or a compound.", "That check is of clean faces. Among spectators only two values were checked, water's binding among O on Ru and CO's barrier to burning among O on Rh (with 0.44 of a layer, against the measured 0.5), and the mean absolute error was 0.18 eV (20% of the mean size) in rev-vdW-DF2, 0.33 (37%) in r²SCAN+rVV10, 0.18 (21%) in optB88-vdW and 0.27 (30%) in RPBE. These are too few for a pass.", "A lower arrangement may exist. A fragment that is no step's reactant has seldom had such a start.", "Of 161 random states and tops on covered faces, a search twice as long from another seed found one lower by over 0.1 eV for 29 (18%), by 1.12 eV at most, and only a higher one for 25. It found one for 1 of the 2 that had none.", "In 14 random cases with no spin in the narrower cells, VASP's r²SCAN+rVV10 gave the saddles' heights over their two ends within 0.008 eV of this program's on average (1.0% of their mean size), and 0.04 eV at worst."], "search": "The learned potential PET-MAD relaxed 72 starts, and then 32 changes to the lowest. Another learned potential relaxed the lowest again. DFT relaxed 5 of the proposed structures.", "reaction": "Cl(g) → Cl*", "its_energy_eV": {"covered": {"rev-vdW-DF2": -3.63, "r²SCAN+rVV10": -3.82, "optB88-vdW": -3.57, "RPBE": -3.07, "range": "0.75 eV, 21% of their mean size (0.25 eV without RPBE)", "signs": "agree"}, "clean": {"rev-vdW-DF2": -3.82, "r²SCAN+rVV10": -3.99, "optB88-vdW": -3.75, "RPBE": -3.24}}, "rise_from_the_clean_face_eV": {"rev-vdW-DF2": 0.19, "r²SCAN+rVV10": 0.17, "optB88-vdW": 0.18, "RPBE": 0.17, "range": "0.02 eV, 11% of their mean size (0.02 eV without RPBE)", "signs": "agree"}, "in_rev-vdW-DF2": {"bonded": "Cl to 1 Al and 2 Co", "bonded_on_the_clean_face": "Cl to 1 Al and 2 Co", "bonds_to_the_slab_Å": {"Cl1–Co(s)": [2.35, 2.42], "Cl1–Al(s)": [2.38]}, "bader_charge_e": -0.66, "work_function_eV": {"the_layer_alone": 4.85, "with_it": 4.79}, "wavenumbers_cm-1": "120 129 226", "to_the_nearest_spectators_Å": ["Cl1–H(l) 3.17", "Cl1–H(l) 3.53", "Cl1–H(l) 4.66"], "structure_Å": "Cl1 0.00 0.00 1.76; Al(s) -1.28 0.84 -0.06; Co(s) -0.37 -1.53 -0.08; Co(s) 1.22 0.71 -0.12; H(l) -1.07 -2.83 0.82; H(l) -2.80 1.94 0.83; H(l) -1.35 4.37 0.86"}, "run_times": ["a search for a fragment's layers with the learned potential PET-MAD (85 atoms): 1,610 s on 16 vCPUs (AMD EPYC).", "anneals by molecular dynamics, and relaxations with a learned potential, and not DFT (70 atoms): 85 s on one shared H100.", "relaxations with a learned potential, and not DFT, 2 runs (70 to 71 atoms): 1 s each on one shared H100.", "rev-vdW-DF2 relaxation of a slab in our DFT code, 10 runs (70 to 71 atoms): 37 to 132 s each on 16 vCPUs (AMD EPYC, Intel Xeon).", "rev-vdW-DF2 single point on a slab in our DFT code, with a search for lower electronic states, 4 runs (70 to 71 atoms): 13 to 354 s each on 16 vCPUs (AMD EPYC, Intel Xeon).", "a search for a fragment's poses with the learned potential PET-MAD (65 atoms): 54 s on 16 vCPUs (AMD EPYC).", "a search for a fragment's poses among spectators with the learned potential PET-MAD (71 atoms): 119 s on 16 vCPUs (AMD EPYC).", "r²SCAN+rVV10 single point on a slab in our DFT code, with a search for lower electronic states, 2 runs (70 to 71 atoms): 73 to 104 s each on 16 vCPUs (AMD EPYC, Intel Xeon).", "optB88-vdW single point on a slab in our DFT code, with a search for lower electronic states, 2 runs (70 to 71 atoms): 21 to 51 s each on 16 vCPUs (AMD EPYC, Intel Xeon).", "RPBE single point on a slab in our DFT code, with a search for lower electronic states, 2 runs (70 to 71 atoms): 17 to 20 s each on 16 vCPUs (AMD EPYC).", "rev-vdW-DF2 force constants of an adsorbate by finite differences in our DFT code (71 atoms): 100 s on 16 vCPUs (Intel Xeon)."]}